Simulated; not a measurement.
{"formula": "Mg3In2Al", "space_group": "Cmmm", "property": "relaxed structure and formation energy", "method": {"name": "r²SCAN", "program": "dft", "known_error": "On alloys and other crystals with few anions or none in our tests, it missed measured formation enthalpies by 0.05 eV per atom and volumes by 1.5% on average. Its competing phases and elements may have used any of our builds. Put on one zero, their energies agreed within 0.13 meV per atom in nine of ten, but about one magnetic run in fifty ended in another state."}, "notes": ["A learned potential took the relaxation's first steps, and DFT finished it. No distortion of lower symmetry was looked for, except any that an order of spins or orbitals brings, so the crystal may be unstable against one.", "The hull is built from a list of measured and predicted phases of these elements, in the same method. Most of those were relaxed by a learned potential and then loosely by DFT, which in a few left the potential's cell as it was.", "The states at the Fermi level are averaged over about 0.1 eV.", "A label such as Mg1 counts that element's sites, in the structure's order.", "The formation energy is relative to hcp Mg, tetragonal In and fcc Al.", "Our list of phases has no other structure of this formula, so none was compared."], "values": {"formation_energy_eV_per_atom": -0.074, "energy_above_hull_meV_per_atom": 36, "cohesive_energy_eV_per_atom": 2.33, "band_gap_eV": 0.0, "states_at_fermi_level_per_eV_per_atom": 0.36, "unenhanced_sommerfeld_coefficient_mJ_per_K2_per_mol_of_atoms": 0.85, "density_g_per_cm3": 4.27, "volume_Å3_per_atom": 21.37, "magnetic_order": "none", "dimensions_of_bonding": 3, "is_polar": false, "nearest_neighbours_Å": {"Mg–In": 3.05, "Mg–Al": 3.08}, "neighbours": {"Mg1": "4 In at 3.05 Å, 4 Mg at 3.10 Å and 4 Al at 3.11 Å [cuboctahedron]", "Mg2": "2 Al at 3.08 Å, 4 Mg (2 at 3.10 and 2 at 3.19 Å) and 6 In (4 at 3.11 and 2 at 3.19 Å) [cuboctahedron]", "In": "8 Mg (2 at 3.05, 4 at 3.11 and 2 at 3.19 Å), 2 Al at 3.08 Å and 2 In at 3.24 Å [cuboctahedron]", "Al": "8 Mg (4 at 3.08 and 4 at 3.11 Å) and 4 In at 3.08 Å [cuboctahedron]"}, "lowest_mixture_of_other_formulas": [{"formula": "Mg2In", "space_group": "P-62m", "share_of_atoms": 0.5, "formation_energy_eV_per_atom": -0.13, "structure_is_from": "the Materials Project"}, {"formula": "MgIn", "space_group": "P4/mmm", "share_of_atoms": 0.333, "formation_energy_eV_per_atom": -0.136, "structure_is_from": "the Materials Project"}, {"formula": "Al", "share_of_atoms": 0.167}], "energy_above_that_mixture_meV_per_atom": 36}, "structure": {"cell": {"a": 4.429, "b": 13.299, "c": 4.354}, "sites": [["Mg", "2a", 0, 0, 0], ["Mg", "4i", 0, 0.3365, 0], ["In", "4j", 0, 0.161, 0.5], ["Al", "2c", 0.5, 0, 0.5]], "relaxed_in": "r²SCAN", "before_relaxation": {"source": "a calculated one from the Alexandria database", "space_group": "Cmmm", "cell": {"a": 4.463, "b": 13.6, "c": 4.347}, "sites": [["Mg", "2a", 0, 0, 0], ["Mg", "4i", 0, 0.337, 0], ["In", "4j", 0, 0.161, 0.5], ["Al", "2c", 0.5, 0, 0.5]]}}, "notes_on_the_results": {"notes": ["No moments survive from a start with parallel spins."]}, "run_times": {"relaxation_and_ground_state": ["The learned potential PET-MAD, first guess at the structure, which DFT may not use (6 atoms): 10 s on 4 vCPUs (Intel Xeon).", "r²SCAN single point, 3 runs (6 atoms): from 7 s (240 k-points, light settings) to 10 s (80 k-points, spin-polarised) on 4 vCPUs, summing to 25 s.", "r²SCAN relaxation, 2 runs (6 atoms, 288 k-points): 10 s (5 steps) and 13 s (4 steps) on 4 vCPUs (AMD EPYC).", "r²SCAN relaxation (6 atoms, 672 k-points, 6 steps): 11 s on 16 vCPUs (AMD EPYC).", "r²SCAN single point with band energies (6 atoms, 324 k-points, bands at 286 k-points): 6 s on 16 vCPUs (AMD EPYC).", "Together these used 8.4 vCPU-minutes."]}}